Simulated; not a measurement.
{"formula": "SnGeTe2", "space_group": "R-3m", "property": "Raman spectrum", "method": {"name": "harmonic modes at Γ, from force constants by displacements in r²SCAN+rVV10, and Raman tensors by perturbation theory in r²SCAN, with Placzek's formula for a powder's areas at 532 nm and 300 K, off resonance", "program": "The DFT code, with our own scripts for the modes, their symmetries and their areas", "known_error": "In our tests on 40 insulators, half of 110 measured Raman lines were met within 1.4%, and nine in ten within 7%; none of those crystals had an imaginary mode at Γ."}, "notes": ["Strongest means of largest area. Widths aren't calculated, and a narrow line may stand taller.", "The values leave out spin–orbit coupling.", "The remaining notes are on the crystal's structure and ground state.", "With spin–orbit coupling a gap in r²SCAN+rVV10 is usually too narrow, so it needn't be nearer the real one than the gap without."], "caution": "Some of these results are doubtful; see the notes after them.", "values": {"lines_allowed_by_symmetry": 2, "strongest_line_cm-1": null, "strongest_line_percent_of_area": null, "strongest_line_efficiency_1e-9_per_cm_per_sr": null, "total_efficiency_1e-9_per_cm_per_sr": null, "lines": [{"frequency_cm-1": 105, "symmetry": "Eg", "area_percent_of_strongest": null, "kinetic_energy_and_motion": "Te 100%"}, {"frequency_cm-1": 114, "symmetry": "A1g", "area_percent_of_strongest": null, "kinetic_energy_and_motion": "Te 100%"}], "optical_modes_by_where_symmetry_allows_them": {"Raman": "A1g + Eg", "infrared": "2A2u + 2Eu"}, "mean_electronic_permittivity": null}, "structure": {"cell": {"a": 4.337, "c": 21.304}, "sites": [["Sn", "3a", 0, 0, 0], ["Ge", "3b", 0, 0, 0.5], ["Te", "6c", 0, 0, 0.2443]], "relaxed_in": "r²SCAN+rVV10", "starting_structure": "a calculated one from the Alexandria database"}, "ground_state": {"method": "r²SCAN+rVV10", "program": "dft", "energy_above_hull_meV_per_atom": 36, "magnetic_order": "none"}, "notes_on_the_results": {"notes": ["In r²SCAN+rVV10 the crystal has almost no gap, so any laser would be in resonance.", "In r²SCAN+rVV10 the least direct gap is only 0.22 eV, under our limit of 0.7 eV, below which a response of third order depends strongly on the gap, and may not be converged. So the lines' areas, the permittivity and any longitudinal frequency are unsettled, and nothing that rests on them counts as a value.", "By the unsettled areas, the line of largest area, at 114 cm⁻¹ and of symmetry A1g, has an efficiency of 2036779 × 10⁻⁹ per cm and steradian, and 80% of the area of all the lines. Together, they have 2538819 × 10⁻⁹ per cm and steradian.", "With a least direct gap of only 0.22 eV in r²SCAN+rVV10, the Raman strengths are rough, and in our test a gap of 1.2 eV gave ZnO the wrong strongest line. They grow fast as a gap narrows, so any error in the gap shows in them, and a laser of 2.33 eV that is near the real gap, or above it, gives other strengths, by resonance.", "An imaginary frequency means that in r²SCAN+rVV10 the crystal would distort along that vibration. Moving the atoms along the vibration at 82i cm⁻¹ would lower the space group to Cm or C2, or further, depending on how its components are combined.", "An imaginary mode, Eu at 82i cm⁻¹, isn't Raman-active, and so isn't among the lines.", "Its harmonic spectrum, by frozen waves, has a mode of 72i cm⁻¹ at Γ, so the crystal may distort at 0 K, and all of this is for the undistorted structure.", "The remaining notes are on the crystal's structure and ground state.", "In r²SCAN+rVV10, a gap as narrow as this crystal's is often half the real one, or less."]}, "run_times": {"this_property": ["r²SCAN+rVV10 finite-difference Γ-point phonons with their ground state (4 atoms, 392 k-points): 16 s on 16 vCPUs (AMD EPYC).", "r²SCAN DFPT Raman tensors and χ⁽²⁾ with their ground state (4 atoms, 6×6×6 k-mesh, 10×10×10 k-mesh for the density and further k-points of its own for the field's response): 45 min on 16 vCPUs (Intel Xeon).", "Together these used 12 vCPU-hours."]}}